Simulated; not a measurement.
{"formula": "La4Fe", "space_group": "Fdd2", "property": "Bader charges", "method": {"name": "r²SCAN, with Bader's analysis of the density", "program": "our DFT code", "known_error": "In our tests on over 100 crystals, our DFT code's and VASP's mean charges of an element differed by 0.01 e in the median, and by about 0.3 e at most, in perchlorates, where our DFT code's match a calculation with all the electrons."}, "notes": ["Sites are numbered by element in the order of the structure's list, and are given only where an element's atoms differ by 0.05 e or more.", "A Bader charge is not an oxidation state: in a salt it's usually smaller, and in an alloy it also counts how the atoms share the space.", "Our own script averages the atoms' charges, and gives any maximum of the density on a bond between two like atoms of a non-metal or metalloid to those atoms.", "Electrons between the atoms, as in an electride, count as an atom's unless the density has a maximum there.", "The remaining notes are on the crystal's structure and ground state.", "r²SCAN puts the magnetic metals Cr, Fe and Co too low in energy beside many of their compounds, so one that has been made can seem unstable, most of all where that element is among its competing phases."], "caution": "The crystal's structure or ground state is in some doubt; see the notes after the results.", "values": {"mean_charges_e": {"La": 0.4, "Fe": -1.58}, "charges_of_unlike_sites_e": {"La1": 0.57, "La2": 0.22}, "mean_basin_volumes_Å3": {"La": 36.9, "Fe": 25.2}}, "structure": {"cell": {"a": 13.012, "b": 13.633, "c": 7.788}, "sites": [["La", "16b", 0.103, 0.0784, 0], ["La", "16b", 0.1143, 0.0771, 0.5151], ["Fe", "8a", 0, 0, 0.6948]], "relaxed_in": "r²SCAN", "starting_structure": "a calculated one from the Alexandria database"}, "ground_state": {"method": "r²SCAN", "program": "our DFT code", "energy_above_hull_meV_per_atom": 147, "magnetic_order": "ferromagnetic"}, "notes_on_the_results": {"notes": ["The remaining notes are on the crystal's structure and ground state.", "DFT often gives a metal weak moments that the real one lacks, so this one's may not be real."]}, "run_times": {"this_property": ["Our DFT code, r²SCAN single point with Bader charges, 2 runs (10 atoms, 256 k-points, spin-polarised): 1.9 to 2.9 min each on 16 vCPUs (AMD EPYC)."]}}